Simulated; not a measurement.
{"subject": "A step of wet etching: the Si–C bond of Si(OH)F₂–CH₃, attacked in water by water, helped by ethylenediamine, with 3 further water molecules", "context": "The cluster is a free molecule that stands for one site of a low-k organosilicate, with no lattice to hold it. The etchant is met in amine etchants and strippers. Clusters and etchants are crossed systematically, so this needn't be a workable etch, and one step's rate isn't a film's etch rate.", "cluster_smiles": "O[Si:1](F)(F)[CH3:2]", "etchant_smiles": "[OH2:3].NCCN", "numbered_atoms": "1 is the centre, 2 leaves it, and 3 or an atom like it attacks. Protons on N, O, S and halogens are free to move, so the names are of the starting forms.", "total_charge": 0, "method": {"search": "A learned potential (OrbMol-v2), with a correction for the solvent that we fitted to DFT, searched at random for the complexes, intermediates and saddles, with protons passing directly or by way of the other molecules. It kept only paths on which the named etchant breaks the named bond, though a water may bind the centre too, and which leave the cluster's other bonds whole. So an attack by another of the molecules, on another bond or on a capping group may be faster. Most of that search ran on a quicker network that we taught to copy the potential, which then refined the lowest. All structures are closed shells, so no path by way of radicals, or of the solid's own electrons and holes, was searched.", "structures_and_vibrations": "B3LYP-D4 in PySCF, in a C-PCM continuum of water with SMD's radii (but at least 2 Å for metals), then converged the lowest candidates, followed each saddle downhill to both its ends by relaxations in short steps, and gave the vibrations, by differences of its forces. Its basis is def2-SVP on H to F, and def2-TZVP on heavier atoms without the main groups' f functions, with diffuse functions on N, chalcogens and halogens. Every structure, vibration and energy here is from DFT or beyond. ", "energies": "Final energies are single points by PySCF, in the def2-TZVPD basis with density fitting, in SMD's continuum of water at 25 °C, with SMD18's radii for Br and I and at least 2 Å for each metal. Elements past Kr have def2's scalar-relativistic core potentials, and there is no other relativity, no spin–orbit coupling and no counterpoise correction. The second continuum is C-PCM, with 1.2 times the van der Waals radii (1.32 Å for H, and at least 2.4 Å for metals) and no surface tensions. The values in a vacuum are on the same structures. There most ions with two or more negative charges don't bind their last electrons, which only the basis holds in. CCSD(T) is a composite estimate of its basis limit in a vacuum, with ωB97M-V's solvation energy added: Hartree–Fock in quadruple zeta, MP2's correlation extrapolated from triple and quadruple zeta (both by PySCF), and Psi4's DLPNO-CCSD(T) less its local MP2 in triple zeta, with its normal cut-offs, but for a tight one on pairs and looser ones on triples. The bases are jun-cc-pV(n+d)Z for H, B to F and Al to Cl, cc-pwCVnZ for the d block, and aug-cc-pwCVnZ less its highest diffuse shell for the heavier p block, with core potentials from Cu on. The d block's outer cores and the heavier p block's d shells are correlated, and other cores are frozen. On 14 small reactions of ours, the local approximation was 0.014 eV (0.6% of their mean size) from canonical CCSD(T) on average, and at most 0.04 eV (3%), and bound every complex a little too weakly.", "charges_and_bond_orders": "Charges, Wiberg's bond orders (both in intrinsic atomic orbitals) and frontier levels are ωB97M-V's in SMD. Atoms are numbered by their lines in that point's own structure, and angles are in degrees.", "free_energies": "A free energy adds to each method's energy the zero-point and thermal terms of a rigid rotor and harmonic oscillator, with Grimme's free-rotor entropy for soft modes, at 1 mol/L. Each state is the lowest arrangement that was found for it, with no symmetry number or entropy of conformers, so values are for one bond. Changes of conformer and of hydrogen bonds, the moves of protons away from an intermediate's centre or within the reactants' and products' complexes, and a metal's uptake of water are all taken to be fast.", "barriers_and_rates": "The barrier is the largest rise in free energy along the path, from the separate reactants, their complex, or any intermediate that is reached before that rise's top. B3LYP-D4, with estimated thermal terms, judges which minima off the path are so reached. But where such a minimum seemed deep enough to raise the barrier, and its way in lay within about 30 kJ/mol of that top, ωB97M-V at 25 °C settles it for all methods. Every method's barrier is along the path that is lowest by ωB97M-V, which needn't be its own lowest. Rates are Eyring's, with no tunnelling or recrossing. The continuum is that of pure water at 25 °C at every temperature, which is a rough stand-in for a hot or concentrated bath, and its own entropy is counted in the energy. Bringing molecules together costs a gas's entropy here, so a barrier from the separate reactants probably grows too fast with temperature, by roughly 15 kJ/mol in 100 K, and these rates give no reliable activation energy."}, "known_errors": "These calculations missed their check against measurements, in every method. On 31 measured rates of molecules in water, ωB97M-V's barriers are 13 kJ/mol (17%) off on average, which is over a hundredfold in rate. It orders 49 of 53 clearly different pairs of molecules' rates rightly, but its differences are about as far off as the measured ones are large. Against 19 etch rates of Si, Ge and their compounds, each taken as one site's barrier, it's 27 kJ/mol (30%) off, and orders only 16 of 21 clear pairs rightly, so it doesn't predict selectivities. Its 22 activation energies are 30 kJ/mol (51%) too low on average. No molecule tested an oxidation, fluoride's attack on Si, or any bond of Si or Ge but Si–O, and nothing tested HfO₂, ZrO₂, a low-k film or any III–V compound but AlN. Water's own path also runs in such a bath, so a barrier above water's doesn't mean that this etchant slows the step. In our own tests, three new searches in place of the one, with an earlier and less thorough way of following them up, moved 102 barriers by 4 kJ/mol (6%) on average, 13 of them by over 10, and by at most 26. Converging and vibrating the structures again in a triple-zeta basis on every atom moved 21 smaller cases' barriers by 1.2 kJ/mol (1.4%) on average, and by at most 4. The forces leave out the grid's response. Adding it, on a finer grid, moved 34 structures' free energies by 0.3 kJ/mol on average (0.4% of a typical barrier), and by at most 3.", "separate_reactants": {"about": "The zero of every level is the cluster alone at 1 mol/L, and the etchant together with its waters at 1 mol/L, each in the continuum.", "cluster": {"centre": "Si2", "centre's_charge": 1.98, "centre's_neighbours": [{"atoms": "Si2–C1", "group": "CH₃, which leaves", "length_ang": 1.822, "bond_order": 0.84, "charge": -0.96}, {"atoms": "Si2–O3", "group": "OH", "length_ang": 1.622, "bond_order": 0.8, "charge": -0.91, "hydrogen_bonds_accepted": 0, "angle_from_the_leaving_atom": 112}, {"atoms": "Si2–F4", "group": "F", "length_ang": 1.613, "bond_order": 0.63, "charge": -0.59, "hydrogen_bonds_accepted": 0, "angle_from_the_leaving_atom": 112}, {"atoms": "Si2–F5", "group": "F", "length_ang": 1.613, "bond_order": 0.63, "charge": -0.59, "hydrogen_bonds_accepted": 0, "angle_from_the_leaving_atom": 112}], "highest_filled_eV": -12.235, "lowest_empty_eV": 0.772}, "etchant_with_its_waters": {"molecules": "C₂H₈N₂ + 4 H₂O", "highest_filled_eV": -9.673}}, "mechanism": "associative: the centre takes a new group, and the bond breaks afterwards", "lowest_path_found": [{"point": "the reactants' complex", "molecules": "SiCH₃OF₂⁻ + C₂H₉N₂⁺ + 4 H₂O", "free_energy_at_25_C_kJ_per_mol": {"ωB97M-V": -1.4, "PBE0-D3(BJ)": -7.2, "r²SCAN-D4": -8.2, "LC-ωPBE-D3(BJ)": -4.2, "ωB97M-V in C-PCM": 1.5}, "energy_without_thermal_terms_by_ωB97M-V_kJ_per_mol": -65.6, "centre": "Si2", "centre's_charge": 1.91, "centre's_neighbours": [{"atoms": "Si2–C5", "group": "CH₃, which leaves", "length_ang": 1.841, "bond_order": 0.79, "charge": -0.96}, {"atoms": "Si2–O1", "group": "O", "length_ang": 1.579, "bond_order": 0.97, "charge": -1.04, "hydrogen_bonds_accepted": 3, "angle_from_the_leaving_atom": 117}, {"atoms": "Si2–F3", "group": "F", "length_ang": 1.632, "bond_order": 0.6, "charge": -0.6, "hydrogen_bonds_accepted": 0, "angle_from_the_leaving_atom": 108}, {"atoms": "Si2–F4", "group": "F", "length_ang": 1.632, "bond_order": 0.6, "charge": -0.6, "hydrogen_bonds_accepted": 0, "angle_from_the_leaving_atom": 108}]}, {"point": "saddle 1", "what": "Between the two ends of its descents, Si2–O13 forms, H14 moves from O13 to N10 and H20 moves from N7 to O1.", "unstable_mode_per_cm": "146i", "that_mode_mostly_changes": ["Si2–O13"], "free_energy_at_25_C_kJ_per_mol": {"ωB97M-V": 36.1, "PBE0-D3(BJ)": 36.7, "r²SCAN-D4": 29.6, "LC-ωPBE-D3(BJ)": 37.0, "ωB97M-V in C-PCM": 34.1}, "energy_without_thermal_terms_by_ωB97M-V_kJ_per_mol": -21.4, "centre": "Si2", "centre's_charge": 1.89, "centre's_neighbours": [{"atoms": "Si2–C5", "group": "CH₃, which leaves", "length_ang": 1.853, "bond_order": 0.8, "charge": -0.94}, {"atoms": "Si2–O1", "group": "OH", "length_ang": 1.631, "bond_order": 0.78, "charge": -0.91, "hydrogen_bonds_accepted": 2, "angle_from_the_leaving_atom": 122}, {"atoms": "Si2–F3", "group": "F", "length_ang": 1.631, "bond_order": 0.61, "charge": -0.59, "hydrogen_bonds_accepted": 0, "angle_from_the_leaving_atom": 117}, {"atoms": "Si2–F4", "group": "F", "length_ang": 1.669, "bond_order": 0.55, "charge": -0.63, "hydrogen_bonds_accepted": 0, "angle_from_the_leaving_atom": 100}, {"atoms": "Si2–O13", "group": "OH₂", "length_ang": 2.23, "bond_order": 0.23, "charge": -0.76, "hydrogen_bonds_accepted": 0, "angle_from_the_leaving_atom": 85}], "other_changing_bonds": [{"atoms": "O1–H20", "length_ang": 1.066, "bond_order": 0.59}, {"atoms": "N7–H20", "length_ang": 1.517, "bond_order": 0.25}, {"atoms": "N10–H14", "length_ang": 1.613, "bond_order": 0.2}, {"atoms": "O13–H14", "length_ang": 1.035, "bond_order": 0.65}], "other_imaginary_modes_counted_as_real_per_cm": ["11i"]}, {"point": "intermediate 1", "what": "an adduct", "molecules": "SiCH₅O₂F₂⁻ + C₂H₉N₂⁺ + 3 H₂O", "free_energy_at_25_C_kJ_per_mol": {"ωB97M-V": -3.5, "PBE0-D3(BJ)": -1.6, "r²SCAN-D4": -6.2, "LC-ωPBE-D3(BJ)": -3.6, "ωB97M-V in C-PCM": -5.5}, "energy_without_thermal_terms_by_ωB97M-V_kJ_per_mol": -75.7, "centre": "Si2", "centre's_charge": 1.85, "centre's_neighbours": [{"atoms": "Si2–C5", "group": "CH₃, which leaves", "length_ang": 1.874, "bond_order": 0.76, "charge": -0.93}, {"atoms": "Si2–O1", "group": "OH", "length_ang": 1.702, "bond_order": 0.67, "charge": -0.89, "hydrogen_bonds_accepted": 1, "angle_from_the_leaving_atom": 121}, {"atoms": "Si2–F3", "group": "F", "length_ang": 1.743, "bond_order": 0.47, "charge": -0.68, "hydrogen_bonds_accepted": 0, "angle_from_the_leaving_atom": 94}, {"atoms": "Si2–F4", "group": "F", "length_ang": 1.784, "bond_order": 0.42, "charge": -0.65, "hydrogen_bonds_accepted": 1, "angle_from_the_leaving_atom": 90}, {"atoms": "Si2–O12", "group": "OH", "length_ang": 1.674, "bond_order": 0.71, "charge": -0.9, "hydrogen_bonds_accepted": 1, "angle_from_the_leaving_atom": 121}]}, {"point": "saddle 2", "what": "Between the two ends of its descents, Si2–C5 breaks and H19 moves from N7 to C5.", "unstable_mode_per_cm": "896i", "that_mode_mostly_changes": ["N7–H19", "C5–H19"], "free_energy_at_25_C_kJ_per_mol": {"ωB97M-V": 139.9, "PBE0-D3(BJ)": 137.0, "r²SCAN-D4": 122.3, "LC-ωPBE-D3(BJ)": 139.4, "ωB97M-V in C-PCM": 144.6}, "energy_without_thermal_terms_by_ωB97M-V_kJ_per_mol": 78.4, "centre": "Si2", "centre's_charge": 1.95, "centre's_neighbours": [{"atoms": "Si2–C5", "group": "CH₄, which leaves", "length_ang": 2.114, "bond_order": 0.35, "charge": -0.82}, {"atoms": "Si2–O1", "group": "OH", "length_ang": 1.663, "bond_order": 0.74, "charge": -0.91, "hydrogen_bonds_accepted": 0, "angle_from_the_leaving_atom": 115}, {"atoms": "Si2–F3", "group": "F", "length_ang": 1.685, "bond_order": 0.52, "charge": -0.64, "hydrogen_bonds_accepted": 0, "angle_from_the_leaving_atom": 83}, {"atoms": "Si2–F4", "group": "F", "length_ang": 1.678, "bond_order": 0.52, "charge": -0.63, "hydrogen_bonds_accepted": 0, "angle_from_the_leaving_atom": 84}, {"atoms": "Si2–O6", "group": "OH", "length_ang": 1.652, "bond_order": 0.74, "charge": -0.89, "hydrogen_bonds_accepted": 1, "angle_from_the_leaving_atom": 125}], "other_changing_bonds": [{"atoms": "C5–H19", "length_ang": 1.269, "bond_order": 0.56}, {"atoms": "N7–H19", "length_ang": 1.542, "bond_order": 0.24}]}, {"point": "the products' complex", "molecules": "SiO₂F₂²⁻ + C₂H₁₀N₂²⁺ + CH₄ + 3 H₂O", "free_energy_at_25_C_kJ_per_mol": {"ωB97M-V": -84.9, "PBE0-D3(BJ)": -87.1, "r²SCAN-D4": -99.7, "LC-ωPBE-D3(BJ)": -90.2, "ωB97M-V in C-PCM": -71.5}, "energy_without_thermal_terms_by_ωB97M-V_kJ_per_mol": -139.6, "centre": "Si2", "centre's_charge": 1.92, "centre's_neighbours": [{"atoms": "Si2–C5", "group": "CH₄, which leaves", "length_ang": 4.381, "bond_order": 0, "charge": -0.67}, {"atoms": "Si2–O1", "group": "O", "length_ang": 1.587, "bond_order": 0.95, "charge": -1.1, "hydrogen_bonds_accepted": 2}, {"atoms": "Si2–F3", "group": "F", "length_ang": 1.635, "bond_order": 0.58, "charge": -0.61, "hydrogen_bonds_accepted": 0}, {"atoms": "Si2–F4", "group": "F", "length_ang": 1.638, "bond_order": 0.58, "charge": -0.61, "hydrogen_bonds_accepted": 0}, {"atoms": "Si2–O6", "group": "O", "length_ang": 1.591, "bond_order": 0.9, "charge": -1.06, "hydrogen_bonds_accepted": 3}]}], "barrier": {"at_25_C_kJ_per_mol": {"ωB97M-V": 143.5, "PBE0-D3(BJ)": 144.3, "r²SCAN-D4": 130.5, "LC-ωPBE-D3(BJ)": 143.6, "ωB97M-V in C-PCM": 150.2}, "range_over_the_methods_kJ_per_mol": 19.7, "that_range_as_percent_of_ωB97M-V's_barrier": 14, "by_ωB97M-V_it_runs": "from intermediate 1 to saddle 2", "its_parts_by_ωB97M-V_kJ_per_mol": {"energy_in_a_vacuum": 127.8, "the_continuum": 26.3, "zero_point_energy": -12.9, "thermal_enthalpy": -2.1, "minus_T_times_entropy": 4.3}, "the_same_rise_by_the_structures'_B3LYP-D4_kJ_per_mol": 155.7}, "rates": [{"celsius": 25, "barrier_by_ωB97M-V_kJ_per_mol": 143.5, "log10_of_the_rate_per_second_with_1_mol_per_L_of_etchant": {"ωB97M-V": -12.3, "PBE0-D3(BJ)": -12.5, "r²SCAN-D4": -10.1, "LC-ωPBE-D3(BJ)": -12.4, "ωB97M-V in C-PCM": -13.5}, "log10_of_the_dilute_rate_constant_from_the_separate_reactants_by_ωB97M-V_L_per_mol_s": -11.7}, {"celsius": 80, "barrier_by_ωB97M-V_kJ_per_mol": 151.2, "log10_of_the_rate_per_second_with_1_mol_per_L_of_etchant": {"ωB97M-V": -9.5, "PBE0-D3(BJ)": -9.1, "r²SCAN-D4": -6.9, "LC-ωPBE-D3(BJ)": -9.4, "ωB97M-V in C-PCM": -10.2}}], "net_reaction": {"about": "That bond's reaction with the neutral reagent, between separate molecules in the continuum with no explicit water, each at 1 mol/L but for water, which is pure. Against eight measured equilibria, ωB97M-V's net reactions are 28 kJ/mol (109%) too favourable for the four in which HF replaces a borate's OH, and 6 (47%) off on average for the rest.", "smiles": "C[Si](O)(F)F + O >> C + O[Si](O)(F)F", "free_energy_at_25_C_kJ_per_mol": {"ωB97M-V": -88.0, "PBE0-D3(BJ)": -82.9, "r²SCAN-D4": -93.2, "LC-ωPBE-D3(BJ)": -83.0, "CCSD(T)": -90.8, "ωB97M-V in C-PCM": -96.9}, "energy_without_thermal_terms_by_ωB97M-V_kJ_per_mol": -77.3}, "other_saddles_or_held_points": {"about": "These are the structures' own B3LYP-D4 energies, with no thermal terms, above the reactants' complex. None is on the paths above.", "list": [{"between": ["the reactants' complex", "an adduct"], "is_a_saddle": true, "energy_kJ_per_mol": 55.7, "changing_bonds_ang": ["Si–O 2.12", "N–H 1.30", "O–H 1.21"]}, {"between": ["an adduct", "a side reaction's product"], "is_a_saddle": true, "energy_kJ_per_mol": 63.7, "changing_bonds_ang": ["Si–F 2.26"]}, {"between": ["intermediate 1", "an adduct"], "is_a_saddle": true, "energy_kJ_per_mol": 77.5, "changing_bonds_ang": ["Si–O 2.00", "N–H 1.35", "O–H 1.17"]}, {"between": ["an adduct", "an adduct"], "is_a_saddle": true, "energy_kJ_per_mol": 95.6, "changing_bonds_ang": ["O–H 1.19", "N–H 1.54", "O–H 1.23", "O–H 1.06"]}, {"between": ["the reactants' complex", "an adduct"], "is_a_saddle": true, "energy_kJ_per_mol": 104.3, "changing_bonds_ang": ["Si–O 2.01"]}, {"between": ["intermediate 1", "an adduct"], "is_a_saddle": true, "energy_kJ_per_mol": 105.6, "changing_bonds_ang": ["O–H 1.15", "O–H 1.07", "N–H 1.08", "O–H 1.41", "O–H 1.03", "O–H 1.29", "O–H 1.60"]}, {"between": ["the products' complex", "an adduct"], "is_a_saddle": true, "energy_kJ_per_mol": 191.0, "changing_bonds_ang": ["Si–C 2.57", "C–H 1.69", "O–H 1.07"]}, {"between": ["the products' complex", "an adduct"], "is_a_saddle": true, "energy_kJ_per_mol": 193.6, "changing_bonds_ang": ["Si–C 2.50", "C–H 1.53", "O–H 1.53", "O–H 1.15", "N–H 1.10"]}]}, "starts_in_the_search": 8054, "series": ["Si–CH₃, with OH or F on the centre, in which what changes is the number of F groups on the centre", "Si(OH)F₂–CH₃ with each etchant"], "structures_ang": {"the separate cluster": ["C -0.295 -0.477 1.139", "Si 0.006 0.411 -0.424", "O 0.866 -0.481 -1.469", "F 0.760 1.815 -0.174", "F -1.375 0.869 -1.122", "H -0.881 0.151 1.828", "H 0.661 -0.735 1.622", "H -0.852 -1.408 0.948", "H 1.111 -0.146 -2.347"], "the reactants' complex": ["O -0.867 -1.028 -0.755", "Si -1.119 -2.524 -0.315", "F -1.313 -3.487 -1.619", "F -2.577 -2.676 0.402", "C 0.135 -3.306 0.782", "O -2.685 0.862 -0.293", "N 1.454 0.225 -0.252", "C 1.925 0.029 1.146", "C 0.904 0.498 2.168", "N 0.663 1.944 2.081", "O -0.803 2.903 -0.100", "O -0.440 -0.109 -3.227", "O 0.538 2.428 -2.477", "H 0.177 1.561 -2.765", "H -0.123 -4.353 1.005", "H 1.127 -3.285 0.302", "H 0.205 -2.753 1.732", "H -3.247 0.910 -1.080", "H -2.037 0.125 -0.481", "H 2.138 -0.144 -0.923", "H 1.323 1.217 -0.484", "H 2.877 0.568 1.261", "H 2.116 -1.044 1.276", "H 1.279 0.189 3.160", "H -0.050 -0.027 2.006", "H 0.004 2.224 2.811", "H 1.527 2.458 2.274", "H -0.656 -0.507 -2.340", "H -1.525 2.236 -0.177", "H 0.526 -0.274 -0.433", "H -1.285 -0.066 -3.698", "H 0.049 2.637 -1.644", "H -0.241 2.568 0.655"], "saddle 1": ["O -0.172 1.073 0.122", "Si -0.003 1.747 -1.354", "F -1.240 2.665 -1.888", "F 0.911 3.052 -0.858", "C 1.124 1.042 -2.645", "O 2.110 -0.522 0.783", "N -1.908 -0.592 1.043", "C -1.404 -1.964 1.239", "C -1.339 -2.762 -0.056", "N -0.456 -2.149 -1.062", "O 0.502 2.393 2.409", "O 2.954 1.239 2.832", "O -1.419 0.140 -1.976", "H -1.045 -0.772 -1.661", "H 1.310 -0.025 -2.455", "H 2.089 1.571 -2.664", "H 0.664 1.124 -3.642", "H 2.508 0.029 1.492", "H 1.310 -0.019 0.528", "H -0.917 0.369 0.414", "H -2.112 -0.170 1.952", "H -2.038 -2.525 1.947", "H -0.399 -1.895 1.686", "H -1.018 -3.787 0.201", "H -2.349 -2.840 -0.492", "H -0.347 -2.784 -1.856", "H 0.483 -2.015 -0.676", "H 3.649 1.847 2.539", "H 0.515 3.346 2.232", "H -2.797 -0.608 0.536", "H 2.109 1.742 2.718", "H -1.516 0.076 -2.938", "H 0.245 1.975 1.548"], "intermediate 1": ["O -0.134 -0.422 2.585", "Si 1.268 0.236 1.880", "F 2.167 -1.172 2.380", "F 0.243 1.597 1.354", "C 2.357 1.426 2.834", "O -1.042 -3.039 -0.964", "N 0.566 1.025 -1.972", "C -0.791 0.681 -2.416", "C -1.851 1.541 -1.750", "N -1.918 1.338 -0.278", "O 1.631 -2.651 -0.638", "O 1.587 -0.148 0.283", "O -2.135 -1.218 0.801", "H -1.428 -0.997 1.449", "H 2.688 2.250 2.181", "H 1.778 1.886 3.654", "H 3.245 0.947 3.271", "H -1.228 -3.957 -0.718", "H 0.060 -1.241 3.063", "H 0.747 2.019 -2.131", "H 1.246 0.524 -2.548", "H -0.922 0.807 -3.506", "H -0.975 -0.382 -2.190", "H -2.839 1.298 -2.163", "H -1.657 2.609 -1.929", "H -2.661 1.914 0.134", "H -1.034 1.578 0.217", "H 2.127 -2.627 -1.469", "H -0.057 -2.943 -0.876", "H 1.147 0.392 -0.440", "H 1.667 -1.718 -0.283", "H -2.113 0.338 -0.011", "H -1.739 -1.891 0.196"], "saddle 2": ["O 2.781 -1.615 2.268", "Si 1.827 -0.985 1.062", "F 2.804 -1.564 -0.183", "F 0.952 -0.075 2.167", "C 2.426 0.902 0.320", "O 0.530 -1.855 0.525", "N 0.089 0.687 -1.113", "C -0.466 2.049 -1.052", "C -1.017 2.401 0.324", "N -2.199 1.596 0.678", "O 0.155 -2.573 -2.079", "O -2.547 -1.892 -1.594", "O -1.983 -1.073 1.038", "H 3.499 -2.187 1.957", "H 3.170 0.597 1.086", "H 3.005 1.004 -0.607", "H 2.051 1.864 0.694", "H -0.372 -1.585 0.842", "H 1.324 0.550 -0.200", "H 0.438 0.491 -2.054", "H -0.629 -0.014 -0.929", "H -1.256 2.190 -1.812", "H 0.344 2.755 -1.292", "H -0.245 2.233 1.090", "H -1.247 3.481 0.323", "H -2.945 1.755 -0.006", "H -2.573 1.918 1.573", "H 0.377 -2.361 -1.139", "H 0.307 -3.525 -2.165", "H -2.446 -1.647 -0.649", "H -1.642 -2.166 -1.857", "H -2.053 -0.061 0.932", "H -2.460 -1.298 1.851"], "the products' complex": ["O 2.029 0.485 -0.878", "Si 2.029 0.119 0.666", "F 2.545 1.400 1.542", "F 3.234 -0.944 0.982", "C -1.251 2.946 1.331", "O 0.672 -0.436 1.284", "N 0.865 -1.223 -2.505", "C -0.136 -2.038 -1.762", "C -1.423 -1.295 -1.447", "N -1.242 -0.115 -0.560", "O 0.375 -3.021 1.856", "O 0.129 2.053 -1.863", "O -0.259 0.355 3.650", "H 1.362 -0.494 -1.859", "H -2.019 2.166 1.233", "H -1.457 3.757 0.617", "H -0.264 2.513 1.119", "H 1.600 -1.831 -2.885", "H -0.875 0.712 -1.081", "H 0.016 2.858 -1.338", "H 0.441 -0.735 -3.304", "H -0.397 -2.908 -2.380", "H 0.350 -2.403 -0.848", "H -2.093 -2.000 -0.938", "H -1.917 -0.957 -2.369", "H -2.141 0.168 -0.155", "H -0.550 -0.293 0.244", "H 0.511 -2.052 1.655", "H 0.591 -3.110 2.795", "H 0.927 1.591 -1.471", "H -1.264 3.346 2.356", "H 0.101 0.091 2.755", "H -0.485 1.291 3.557"]}, "run_times": ["search by a learned potential (OrbMol-v2) plus a model of solvation (33 atoms): 819 s on 32 vCPUs (AMD EPYC).", "convergence of saddles, with the descents to their ends, by B3LYP-D4 in C-PCM water, in PySCF, 11 runs (33 atoms): 111 to 1,356 s each on 8 vCPUs (AMD EPYC, Intel Xeon).", "relaxation of the lowest candidates by B3LYP-D4 in C-PCM water, in PySCF, 4 runs (24 to 33 atoms): 288 to 822 s each on 8 vCPUs (AMD EPYC, Intel Xeon).", "vibrations by B3LYP-D4 in C-PCM water, in PySCF, 5 runs (33 atoms): 649 to 1,449 s each on 32 vCPUs (AMD EPYC, Intel Xeon).", "def2-TZVPD single points in PySCF, in four functionals in SMD water, and in ωB97M-V also in C-PCM and a vacuum, 7 runs (33 atoms): 614 to 827 s each on 8 vCPUs (AMD EPYC, Intel Xeon).", "search by a learned potential (OrbMol-v2) plus a model of solvation, 4 runs (3 to 9 atoms): 10 to 171 s each on 4 vCPUs (AMD EPYC).", "relaxation of the lowest candidates by B3LYP-D4 in C-PCM water, in PySCF, 4 runs (3 to 9 atoms): 17 to 53 s each on 4 vCPUs (AMD EPYC, Intel Xeon).", "vibrations by B3LYP-D4 in C-PCM water, in PySCF, 4 runs (3 to 9 atoms): 7 to 100 s each on 4 vCPUs (AMD EPYC).", "search by a learned potential (OrbMol-v2) plus a model of solvation (24 atoms): 1,442 s on 16 vCPUs (AMD EPYC).", "vibrations by B3LYP-D4 in C-PCM water, in PySCF (24 atoms): 399 s on 16 vCPUs (AMD EPYC).", "def2-TZVPD single points in PySCF, in four functionals in SMD water, and in ωB97M-V also in C-PCM and a vacuum, 5 runs (3 to 24 atoms): 18 to 461 s each on 4 vCPUs (AMD EPYC, Intel Xeon)."]}